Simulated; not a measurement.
{"formula": "FePO4", "space_group": "P3_121", "property": "magnetic ground state among collinear orders", "method": {"name": "r²SCAN+U (U = 2.5 eV on Fe)", "program": "dft", "known_error": "On oxides and halides with a U in our tests, it told rightly whether a magnet has a net moment or is an antiferromagnet in 158 of 184, missed measured ordered moments by 0.3 μB on average, and gave an order to 10 of 11 that really have none. Its competing phases and elements may have used one too. Put on one zero, their energies agreed within 0.13 meV per atom in nine of ten, but about one magnetic run in fifty ended in another state."}, "notes": ["The moments are spins alone, and a site's is that within a sphere whose radius is about 0.4 of its atom's shortest bond.", "A label such as O1 counts that element's sites, in the structure's order.", "A real form can lie above another if it is made at high pressure or temperature. DFT can also misrank two forms, as r²SCAN puts rutile above anatase, and hcp Co above bcc.", "In our tests on oxides, the gap in r²SCAN with a U missed measured ones by 0.5 eV on average, and was about as often too wide as too narrow."], "caution": "Some of these results are doubtful; see the notes after them.", "values": {"magnetic_order": "antiferromagnetic", "kind_of_order_is_decided_in_this_method": true, "net_moment_μB_per_formula_unit": 0.0, "site_moments_μB": {"Fe": [3.86, -3.86], "O1": [0.1, -0.1], "O2": [0.11, -0.11]}, "list_of_orders": [{"order": "the ground state's order (spins opposed in all of the Fe–Fe pairs at 4.55 Å, none at 5.04 Å and all at 5.49 Å)", "energy_meV_per_magnetic_atom": -16.2}, {"order": "spins opposed in 1/3 of the Fe–Fe pairs at 4.55 Å, 2/3 at 5.04 Å and 1/3 at 5.49 Å", "energy_meV_per_magnetic_atom": -13.7}, {"order": "spins opposed in 2/3 of the Fe–Fe pairs at 4.55 Å, 2/3 at 5.04 Å and none at 5.49 Å", "energy_meV_per_magnetic_atom": -11.1}, {"order": "spins opposed in 1/3 of the Fe–Fe pairs at 4.55 Å, 2/3 at 5.04 Å and all at 5.49 Å", "energy_meV_per_magnetic_atom": -10.9}, {"order": "parallel spins", "energy_meV_per_magnetic_atom": 0}]}, "structure": {"cell": {"a": 5.044, "c": 11.308}, "sites": [["Fe", "3a", 0.4571, 0, "1/3"], ["P", "3b", 0.455, 0, "5/6"], ["O", "6c", 0.0969, 0.6799, 0.2708], ["O", "6c", 0.1444, 0.7348, 0.7931]], "relaxed_in": "r²SCAN+U (U = 2.5 eV on Fe)", "starting_structure": "a measured one from the Crystallography Open Database"}, "measured": ["The measured magnetic order is antiferromagnetic, by neutron diffraction, on a powder, at low temperature (Battle et al., Journal of Physics C: Solid State Physics, 1982).", "A real order can be non-collinear, or repeat over a longer distance than any of the few arrangements that are calculated."], "ground_state": {"method": "r²SCAN+U", "program": "dft", "energy_above_hull_meV_per_atom": 16}, "notes_on_the_results": {"notes": ["By their coarse meshes of k-points, the list's energies can be several meV off.", "The crystal lies 16 meV per atom above another structure of this formula, one from the Materials Project in space group P-1.", "Spins are opposed in all of the Fe–Fe pairs at 4.55 Å and in none at 5.04 Å. The spins form alternating (001) layers, 3.8 Å apart.", "This is the lowest state found from eight collinear starts. The list's distances and energies, per Fe, are from rougher runs with fewer k-points, on the structure relaxed from parallel spins. With the full k-points, and relaxed only where that promised a gain, this state lies 16.2 meV per Fe below parallel spins. Relaxing this order promised next to no gain, so its structure is the one to which the parallel start relaxed. The list leaves out further states, from −10.8 up."]}}